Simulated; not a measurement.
{"formula": "NaAuNpTe3", "space_group": "Cmcm", "property": "magnetic ground state among collinear orders", "method": {"name": "r²SCAN+rVV10", "program": "dft", "known_error": "On compounds of Ce, Yb and the actinides in our tests, it told rightly whether a magnet has a net moment or is an antiferromagnet in 29 of 41, and gave moments to 30 of 43 that have no magnetic order."}, "notes": ["The moments are spins alone, and a site's is that within a sphere whose radius is about 0.4 of its atom's shortest bond.", "The values with spin–orbit coupling rest on a further run, with no atom moved and the spins started along c. All the others leave it out. A small change in an actinide's spin doesn't show that the coupling matters little.", "A partly filled 5f shell has several states in r²SCAN, and a calculation can end in one that is up to 0.1 eV per atom above the lowest, with another gap and another ranking of the magnetic orders.", "The moments on neptunium are the spins alone, without the orbital moment, which opposes the spin and is usually as large or larger. The real moments on neptunium, and their order, may be quite different, or they may vanish.", "Without spin–orbit coupling, a narrow gap in r²SCAN+rVV10 of a compound of Sb, Te, Hg or Tl can be too wide as well as too narrow."], "caution": "Some of these results are doubtful; see the notes after them.", "values": {"magnetic_order": "antiferromagnetic", "kind_of_order_is_decided_in_this_method": true, "net_moment_μB_per_formula_unit": 0.0, "site_moments_μB": {"Np": [3.39, -3.39]}, "with_spin_orbit": {"sizes_of_spin_moments_μB": {"Np": 3.21}}, "without_it_on_the_same_k_points": {"sizes_of_spin_moments_μB": {"Np": 3.39}}, "list_of_orders": [{"order": "the ground state's order (spins opposed in all of the Np–Np pairs at 4.25 Å, all at 5.67 Å and half at 7.69 Å)", "energy_meV_per_magnetic_atom": -9.0}, {"order": "spins opposed in all of the Np–Np pairs at 4.25 Å, half at 5.67 Å and half at 7.69 Å", "energy_meV_per_magnetic_atom": -8.9}, {"order": "spins opposed in all of the Np–Np pairs at 4.25 Å, none at 5.67 Å and half at 7.69 Å", "energy_meV_per_magnetic_atom": -8.4}, {"order": "spins opposed in none of the Np–Np pairs at 4.25 Å, none at 5.67 Å and all at 7.69 Å", "energy_meV_per_magnetic_atom": -6.0}, {"order": "parallel spins", "energy_meV_per_magnetic_atom": 0}]}, "structure": {"cell": {"a": 4.292, "b": 14.727, "c": 11.233}, "sites": [["Na", "4c", 0, 0.2276, 0.25], ["Au", "4c", 0, 0.5295, 0.25], ["Np", "4a", 0, 0, 0], ["Te", "4c", 0, 0.91, 0.25], ["Te", "8f", 0, 0.3571, 0.5575]], "relaxed_in": "r²SCAN+rVV10", "starting_structure": "a calculated one from the Open Quantum Materials Database"}, "ground_state": {"method": "r²SCAN+rVV10", "program": "dft", "energy_above_hull_meV_per_atom": 41}, "notes_on_the_results": {"notes": ["By their coarse meshes of k-points, the list's energies can be several meV off.", "Spins are opposed in all of the Np–Np pairs at 4.29 Å and in all at 5.62 Å. The spins form alternating (112) layers, 3.3 Å apart.", "This is the lowest state found from nine collinear starts. The list's distances and energies, per Np, are from rougher runs with fewer k-points, on the structure relaxed from parallel spins. With the two compared states relaxed and with the full k-points, this state lies 4.4 meV per Np below parallel spins. The list leaves out further states, from −0.3 up. In the list, the states at −6.0 and 0 are metals.", "The ground state's band edges weren't searched for again with spin–orbit coupling, so its gap with that may be too wide."]}}